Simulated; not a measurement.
{"formula": "MnGe(BO3)2", "space_group": "R-3", "property": "surface energy and band edges", "of": {"face": "(0 0 0 1)", "termination": "half a plane of Mn, with BO3 at 1.37 Å beneath it as cut"}, "method": {"name": "r²SCAN+U (U = 1.7 eV on Mn) on a slab, with HSE06 for the band edges that are marked so", "program": "dft", "known_error": "Magnets with a gap are untested, and on ten faces of other crystals ionisation energies were on average 0.8 eV too low in r²SCAN and 0.4 eV off in HSE06, and up to 1.7 and 1.1 too low. No slab in those tests had a U."}, "notes": ["The slab was started in the crystal's magnetic order, and no other was tried at the face.", "The band edges are the crystal's own, and leave out the face's states in the gap.", "The moments are sizes, for each element's outermost atoms, however deep those lie. Each is within a sphere whose radius is about 0.4 of its atom's shortest bond, so a change in that bond at the face changes the value by that alone.", "The cut leaves half of one plane on each side, and a face that ends in a whole plane can have very different values.", "The cut breaks 16.1 Mn–O (2.22 Å) bonds per nm², for the two new faces together.", "With a U, the d or f electrons at a face may have several states, and no other was sought.", "The slab is bare and stoichiometric. A learned potential (PET-OMat) chose its cut and starting positions, from which r²SCAN+U relaxed it, with its middle held. A reconstruction may have been missed.", "The remaining notes are on the crystal's structure and ground state.", "In our tests on oxides of divalent Mn or Ni, the gap in r²SCAN with a U was mostly too narrow, by up to 1.8 eV.", "r²SCAN+U can choose the wrong magnetic order, or give one to a crystal that really has none."], "structure": {"cell": {"a": 4.635, "c": 14.838}, "sites": [["Mn", "3a", 0, 0, 0], ["Ge", "3b", 0, 0, 0.5], ["B", "6c", 0, 0, 0.2387], ["O", "18f", 0.0218, 0.3873, 0.9081]], "relaxed_in": "r²SCAN+U (U = 1.7 eV on Mn)", "starting_structure": "a calculated one from the Open Quantum Materials Database", "slab": {"atoms": 100, "thickness_A": 24.7, "surface_cell": {"a": 4.63, "b": 8.03, "gamma": 90.0}}}, "values": {"surface_energy_J_per_m2": 1.13, "ionisation_energy_eV": 4.76, "electron_affinity_eV": 0.77, "ionisation_energy_hse06_eV": 5.41, "electron_affinity_hse06_eV": 0.33, "gap_at_face_eV": 2.48, "empty_surface_states_below_conduction_bottom_eV": 1.52, "tensile_surface_stress_averaged_over_directions_N_per_m": -2.9, "outer_atoms_move_out_from_slab_middle_A": {"Mn": -0.59}, "moment_within_spheres_of_topmost_atoms_μB": {"Mn": 3.94}, "their_moment_within_spheres_in_the_crystal_μB": {"Mn": 4.33}}, "ground_state": {"method": "r²SCAN+U", "program": "dft", "energy_above_hull_meV_per_atom": 0, "magnetic_order": "antiferromagnetic"}, "run_times": {"this_property": ["The learned potential PET-OMat, first guess at the structure, which DFT may not use (20 atoms): 12 s on 4 vCPUs (AMD EPYC).", "The learned potential PET-OMat, screening and relaxations of candidate slabs, 4 runs: from 81 s (at most 96 atoms, 1 face) to 13 min (at most 200 atoms, 5 faces) on 16 vCPUs (AMD EPYC), summing to 22 min.", "r²SCAN+U relaxation in a fixed cell, 6 runs (spin-polarised, cell with vacuum): from 33 s (60 atoms, 12 k-points, 5 steps) to 70 s (100 atoms, 8 k-points, 4 steps) on 16 vCPUs (AMD EPYC), summing to 4.8 min.", "r²SCAN+U single point, 12 runs (spin-polarised): from 8 s (20 atoms, 75 k-points) to 92 s (100 atoms, 15 k-points, cell with vacuum) on 16 vCPUs (AMD EPYC), summing to 6.7 min.", "r²SCAN+U single point with band energies, 4 runs (spin-polarised): from 6 s (20 atoms, 48 k-points, bands at 1 k-point) to 4.1 min (100 atoms, 15 k-points, bands at 29 k-points, cell with vacuum) on 16 vCPUs (AMD EPYC), summing to 7.5 min.", "r²SCAN+U single point with band energies (20 atoms, 36 k-points, bands at 1 k-point, spin-polarised): 11 s on 4 vCPUs (AMD EPYC).", "HSE06 single point with band energies (20 atoms, 36 k-points, bands at 2 k-points, spin-polarised): 28 s on 16 vCPUs (AMD EPYC).", "HSE06 single point, 3 runs (spin-polarised, cell with vacuum): from 77 s (40 atoms, 9 k-points) to 2.3 min (60 atoms, 6 k-points) on 16 vCPUs (AMD EPYC), summing to 5.0 min.", "Together these used 13 vCPU-hours.", "These runs were for 3 cuts of its faces together."]}}